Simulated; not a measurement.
{"formula": "ZrSiO4", "space_group": "I4_1/amd", "property": "a dopant's or impurity's charge states, levels and formation energy", "of": {"defect": "Ta on Zr's site"}, "series": ["Guests on Zr's site in ZrSiO4 (I4_1/amd)", "Ta on Zr's site in different crystals"], "results": {"r²SCAN": {"method": {"name": "r²SCAN supercell at one k-point, searched from several starting structures in PBEsol, with more supplied afterwards, corrected for its size, and set against HSE06's band edges, with the energies of the states that are stable or nearly so from a larger supercell of 252 atoms", "program": "VASP 6.6.1 for the supercells and the alignment of the band edges, and our DFT code for the host's permittivities, gap in HSE06 and competing phases, with our own scripts for the search, the relaxations and the size correction", "known_error": "As it's run here, against 33 measured levels of 4d and 5d metals on a site (21 in Si or Ge), this method was 0.18 eV off on average, or 14% of the gap (35% at worst), and mostly too high, where guessing mid-gap is 26% off. Any that it didn't find in the gap (5) count as at its edge. That passed our mark. As it's run here, 16 levels of single donors were 0.12 eV from measured ones on average, or 39% of their mean depth. It gave no value for 4 more, which may be the harder ones. The tests of the method as it's run here weren't blind: the calculation, and our rules for which values count, were refined after results on those cases had been seen, though nothing was fitted to them. With earlier builds and no larger supercell, a blind test missed our pass mark on 20 donors, whose depths were 0.15 eV from measured ones on average (75% of the mean depth). Formation energies were checked only for 8 interstitial 3d metals in Si, and were 0.43 eV (16%) from measured ones on average, and mostly too low.", "formation_energies": "They are VASP's, all lowered by 0.11 eV, which is our DFT code's difference from it on single points at a charge of +1, each with its own elements. That is because VASP's PAW files here are lighter."}, "values": {"host_band_gap_in_HSE06_eV": 6.45, "stable_charges": [1, 0, -1], "transition_levels": [{"charges": "+1/0", "above_valence_band_eV": 4.82, "below_conduction_band_eV": 1.63}, {"charges": "0/-1", "above_valence_band_eV": 6.24, "below_conduction_band_eV": 0.21}], "formation_energy_with_fermi_level_at_valence_band_top_eV": {"+1": -3.75, "0": 1.07, "-1": 7.31}, "formation_energy_with_fermi_level_in_mid_gap_eV": -0.53, "growth_for_these_energies": {"favours_the_defect": "most", "chemical_potentials_from_elements_at_0_K_eV": {"Ta": -0.56, "Zr": -3.28}, "in_equilibrium_with": ["solid Ta₅Si₃ from the Materials Project", "solid SiO₂ from the Materials Project", "solid Ta₂O₅ (structure by analogy)"]}, "unpaired_electrons": {"+1": 0, "0": 1, "-1": 2}, "capture_of_a_carrier": {"charge_before": 0, "captures": "hole", "zero_phonon_line_eV": 4.82, "relaxation_energy_eV": 0.89, "mean_phonon_energy_meV": 96, "huang_rhys_factor": 9.2, "classical_barrier_to_nonradiative_capture_eV": 4.37, "emission_peak_if_radiative_eV": 3.93, "emission_width_at_300_K_eV": 0.7}}, "bader_charges": {"method": "Bader's partition of r²SCAN's density in our DFT code, on VASP's structures and spins, in units of e. They are usually much smaller than formal charges.", "by_the_cell's_charge": {"+1": {"guest": 3.13, "atom_that_it_replaces": 2.77, "nearest_neighbours": [{"element": "O", "count": 8, "mean_charge": -1.48, "in_the_perfect_crystal": -1.52}]}, "0": {"guest": 2.71, "atom_that_it_replaces": 2.77, "nearest_neighbours": [{"element": "O", "count": 8, "mean_charge": -1.51, "in_the_perfect_crystal": -1.52}]}, "−1": {"guest": 2.31, "atom_that_it_replaces": 2.77, "nearest_neighbours": [{"element": "O", "count": 7, "mean_charge": -1.53, "in_the_perfect_crystal": -1.52}]}}}, "second_code": {"method": "Our DFT code repeated the stable states in r²SCAN as single points on VASP's structures and spins, with its own PAW files and its own energies of the elements. It then searched each for a lower electronic state, with the spin free and the atoms held. The structures, the band edges, any change in a larger supercell and any hydrogen-like estimate are taken from the first calculation, so those aren't checked.", "levels_above_valence_band": {"(+1/0)": {"VASP_eV": 4.82, "dft_eV": 4.83, "difference_as_percent_of_the_gap": 0.3}, "(0/−1)": {"VASP_eV": 6.24, "dft_eV": 6.26, "difference_as_percent_of_the_gap": 0.3}}, "formation_energy_from_the_elements_in_mid_gap": {"VASP_eV": 2.31, "dft_eV": 2.2, "difference_as_percent": -4.9}, "search_by_charge": {"+1": "It found no state more than 0.05 eV lower.", "0": "It found no state more than 0.05 eV lower.", "−1": "It found no state more than 0.05 eV lower."}}, "g0w0": {"method": "Our DFT code ran G₀W₀ from r²SCAN, without spin–orbit coupling, on the host's own cell, with a k-mesh of 3×3×3, and on the defect's closed shells, with the supercell's 96 sites and one k-point. A closed shell's quasiparticle gives the level with the atoms held, and our own code corrects that for the cell's size, taking its charge as a point. VASP's energy of the relaxation that follows is added where an electron leaves, and subtracted where one arrives. A level that takes several electrons at once is the mean of its steps. These levels weren't converged in the cell's size or checked against measurements, and a d or f level can depend strongly on the functional from which G₀W₀ starts.", "host's_gap_eV": 7.19, "levels": {"(+1/0)": {"r²SCAN's_level_as_percent_of_HSE06's_gap": 75, "G₀W₀'s_level_above_its_valence_band_eV": 5.07, "as_percent_of_its_gap": 70, "steps": [{"from_charge": 1, "to_charge": 0, "G₀W₀'s_level_with_the_atoms_held_eV": 5.77, "r²SCAN's_relaxation_energy_eV": 0.71, "change_in_a_larger_supercell_eV": 0.01}]}}}}, "HSE06": {"method": {"name": "HSE06 supercell at one k-point, with the atoms relaxed from where r²SCAN left them after a search in PBEsol, and also from where the other hybrid did, and from the structures that were supplied afterwards, and corrected for its size, with r²SCAN's changes of energy in a larger supercell of 252 atoms", "program": "Our DFT code, after the semilocal runs in VASP 6.6.1, with our own scripts for the search, the relaxations and the size correction", "known_error": "As it's run here, against 33 measured levels of 4d and 5d metals on a site (21 in Si or Ge), this method was 0.12 eV off on average, or 10% of the gap (32% at worst), and mostly too high, where guessing mid-gap is 26% off. Any that it didn't find in the gap (6) count as at its edge. That passed our mark. As it's run here, 19 levels of single donors were 0.10 eV from measured ones on average, or 32% of their mean depth. It gave no value for 1 more, which may be the harder ones. The tests of the method as it's run here weren't blind: the calculation, and our rules for which values count, were refined after results on those cases had been seen, though nothing was fitted to them. With an earlier build of VASP, no larger supercell and the atoms held, a blind test missed our pass mark on 20 donors, whose depths were 0.13 eV from measured ones on average (59% of the mean depth)."}, "values": {"host_band_gap_eV": 6.46, "stable_charges": [1, 0, -1], "transition_levels": [{"charges": "+1/0", "above_valence_band_eV": 4.73, "below_conduction_band_eV": 1.73}, {"charges": "0/-1", "above_valence_band_eV": 6.28, "below_conduction_band_eV": 0.18}], "capture_of_a_carrier": {"charge_before": 0, "captures": "hole", "zero_phonon_line_eV": 4.73, "relaxation_energy_eV": 0.91, "mean_phonon_energy_meV": 96, "huang_rhys_factor": 9.5, "classical_barrier_to_nonradiative_capture_eV": 3.98, "emission_peak_if_radiative_eV": 3.81, "emission_width_at_300_K_eV": 0.72}}}, "DD-RSH-CAM": {"method": {"name": "DD-RSH-CAM supercell at one k-point, with the atoms relaxed from where r²SCAN left them after a search in PBEsol, and also from where the other hybrid did, and from the structures that were supplied afterwards, and corrected for its size, with r²SCAN's changes of energy in a larger supercell of 252 atoms", "program": "Our DFT code, after the semilocal runs in VASP 6.6.1, with our own scripts for the search, the relaxations and the size correction", "known_error": "As it's run here, against 31 measured levels of 4d and 5d metals on a site (21 in Si or Ge), this method was 0.17 eV off on average, or 13% of the gap (32% at worst), and mostly too high, where guessing mid-gap is 25% off. Any that it didn't find in the gap (6) count as at its edge. That passed our mark. It gave no value for 2 more. As it's run here, 20 levels of single donors were 0.15 eV from measured ones on average, or 50% of their mean depth, and mostly too deep. The tests of the method as it's run here weren't blind: the calculation, and our rules for which values count, were refined after results on those cases had been seen, though nothing was fitted to them. With an earlier build of VASP, no larger supercell and the atoms held, a blind test missed our pass mark on 17 donors, whose depths were 0.19 eV from measured ones on average (79% of the mean depth)."}, "values": {"host_band_gap_eV": 8.0, "stable_charges": [1, 0, -1], "transition_levels": [{"charges": "+1/0", "above_valence_band_eV": 5.51, "below_conduction_band_eV": 2.49}, {"charges": "0/-1", "above_valence_band_eV": 7.14, "below_conduction_band_eV": 0.86}], "capture_of_a_carrier": {"charge_before": 0, "captures": "hole", "zero_phonon_line_eV": 5.51, "relaxation_energy_eV": 1.0, "mean_phonon_energy_meV": 96, "huang_rhys_factor": 10.4, "classical_barrier_to_nonradiative_capture_eV": 5.07, "emission_peak_if_radiative_eV": 4.51, "emission_width_at_300_K_eV": 0.75}}}}, "agreement": "The functionals r²SCAN, HSE06 and DD-RSH-CAM agree that this defect can turn positive (a donor level) or negative (an acceptor level), and that it is stable at a charge of +1, 0 and −1. A level counts here however deep it is, and needn't dope the crystal. Of the levels that can be compared, (0/−1) differs most: r²SCAN, HSE06 and DD-RSH-CAM put it 97%, 97% and 89% of the way up their gaps, and differ by 8% of the gap. These results aren't independent: they share the structures that were supplied, the hybrids otherwise start from r²SCAN's structures and spins, or from each other's, and try no other charge, and r²SCAN takes HSE06's band edges.", "formation_energy_from_the_elements_in_mid_gap": {"about": "The guest comes from its element at 0 K, and any atom that it replaces returns to its own, so no compound limits their chemical potentials. The Fermi level is in the middle of HSE06's gap, and each method has its own lowest charge there. The elements have r²SCAN's structures and magnetic orders in each method, but for weak moments and moves worth under 0.05 eV, and any change that r²SCAN found in a larger supercell is added in each. Unless it's noted otherwise, the r²SCAN and rev-vdW-DF2 values are VASP's, shifted by our DFT code's difference from it on single points in r²SCAN. The HSE06 value comes from the same code and supercells as its levels, with no dispersion forces. The rev-vdW-DF2 value comes from single points in VASP on r²SCAN's structures and spins, at each charge within 0.5 eV of the lowest in r²SCAN. HSE06's and rev-vdW-DF2's formation energies haven't been checked against measurements. HSE06's value rests on elemental Ta and Zr, and a hybrid is poorly suited to a metal with partly filled d bands.", "r²SCAN": {"program": "VASP, shifted towards our DFT code", "charge": 1, "energy_eV": 2.2}, "HSE06": {"program": "our DFT code", "charge": 1, "energy_eV": 2.23, "by_charge_with_fermi_level_at_valence_band_top_eV": {"+1": -1.0, "0": 3.73, "−1": 10.01}}, "rev-vdW-DF2": {"program": "VASP, shifted towards our DFT code", "charge": 1, "energy_eV": 2.05}, "agreement": {"on_the_sign": "they agree", "spread_eV": 0.18, "spread_as_percent_of_the_mean_size": 8}}, "explaining_quantities": {"about": "These are for the first supercell, and the charges that came out stable, except those whose energy is only an estimate. Each functional relaxes from the last one's structure, and stops once it's predicted to gain under 8 meV more (16 in r²SCAN, after its first step), so distances may be a few hundredths of an Å off its own minimum, or still the last one's. One k-point can split bonds that should be equal, by as much as 6% for a soft centre in a narrow gap, and so a splitting of that size doesn't show a real distortion. A guest's move off its site may be false too. Orbitals are Kohn–Sham ones at the supercell's one k-point, which misses the band edges, and count from that functional's own valence-band top with no correction for the cell's charge, so they aren't transition levels. The nearest atoms needn't all be bonded.", "host_band_edges_on_r²SCAN's_structure_with_the_mean_potentials_aligned": {"r²SCAN": {"valence_band_top_eV": 0.0, "conduction_band_bottom_eV": 5.23}, "HSE06": {"valence_band_top_eV": -0.82, "conduction_band_bottom_eV": 5.63}}, "host_static_permittivity_in_r²SCAN_principal_values": [11.9, 12.6, 12.6], "r²SCAN": {"moments_and_shares": "within VASP's atomic spheres", "nearest_atoms_of_the_replaced_atom_Å": {"O": [2.13, 2.13, 2.13, 2.13, 2.28, 2.28, 2.28, 2.28]}, "by_charge": {"+1": {"no_atom_moved_in_this_functional": true, "nearest_atoms_Å": {"O": [2.05, 2.05, 2.06, 2.06, 2.19, 2.19, 2.19, 2.2]}, "guest_off_its_site_Å": 0.0, "largest_move_of_a_host_atom_Å": 0.09, "the_cell's_moment_μB": 0, "highest_filled_orbital": {"eV": -0.04, "percent_on_the_guest": 0}, "lowest_empty_orbital": {"eV": 4.16, "percent_on_the_guest": 80}}, "0": {"nearest_atoms_Å": {"O": [2.13, 2.13, 2.13, 2.13, 2.22, 2.22, 2.22, 2.22]}, "guest_off_its_site_Å": 0.0, "largest_move_of_a_host_atom_Å": 0.06, "the_cell's_moment_μB": 1, "moment_on_the_guest_μB": 0.75, "highest_filled_orbital": {"eV": 4.1, "percent_on_the_guest": 81}, "lowest_empty_orbital": {"eV": 5.24, "percent_on_the_guest": 4}}, "-1": {"nearest_atoms_Å": {"O": [2.11, 2.16, 2.16, 2.2, 2.2, 2.2, 2.27, 2.74]}, "guest_off_its_site_Å": 0.18, "largest_move_of_a_host_atom_Å": 0.29, "the_cell's_moment_μB": 2, "moment_on_the_guest_μB": 1.33, "highest_filled_orbital": {"eV": 4.86, "percent_on_the_guest": 74}, "lowest_empty_orbital": {"eV": 5.26, "percent_on_the_guest": 0}}}}, "HSE06": {"moments_and_shares": "Hirshfeld's and Voronoi's, in our DFT code", "nearest_atoms_of_the_replaced_atom_Å": {"O": [2.14, 2.14, 2.14, 2.14, 2.27, 2.27, 2.27, 2.27]}, "by_charge": {"+1": {"nearest_atoms_Å": {"O": [2.05, 2.05, 2.05, 2.05, 2.18, 2.18, 2.18, 2.19]}, "guest_off_its_site_Å": 0.0, "largest_move_of_a_host_atom_Å": 0.09, "the_cell's_moment_μB": 0, "highest_filled_orbital": {"eV": -0.02, "percent_on_the_guest": 0}, "lowest_empty_orbital": {"eV": 5.52, "percent_on_the_guest": 59}}, "0": {"nearest_atoms_Å": {"O": [2.13, 2.13, 2.14, 2.14, 2.21, 2.21, 2.21, 2.21]}, "guest_off_its_site_Å": 0.0, "largest_move_of_a_host_atom_Å": 0.06, "the_cell's_moment_μB": 1, "moment_on_the_guest_μB": 0.77, "highest_filled_orbital": {"eV": 4.28, "percent_on_the_guest": 64}, "lowest_empty_orbital": {"eV": 6.47, "percent_on_the_guest": 2}}, "-1": {"nearest_atoms_Å": {"O": [2.12, 2.17, 2.17, 2.2, 2.2, 2.22, 2.28, 2.78]}, "guest_off_its_site_Å": 0.19, "largest_move_of_a_host_atom_Å": 0.32, "the_cell's_moment_μB": 2, "moment_on_the_guest_μB": 1.5, "highest_filled_orbital": {"eV": 5.23, "percent_on_the_guest": 65}, "lowest_empty_orbital": {"eV": 6.47, "percent_on_the_guest": 0}}}}, "DD-RSH-CAM": {"moments_and_shares": "Hirshfeld's and Voronoi's, in our DFT code", "nearest_atoms_of_the_replaced_atom_Å": {"O": [2.14, 2.14, 2.14, 2.14, 2.27, 2.27, 2.27, 2.27]}, "by_charge": {"+1": {"nearest_atoms_Å": {"O": [2.05, 2.05, 2.05, 2.05, 2.18, 2.18, 2.18, 2.18]}, "guest_off_its_site_Å": 0.0, "largest_move_of_a_host_atom_Å": 0.1, "the_cell's_moment_μB": 0, "highest_filled_orbital": {"eV": -0.03, "percent_on_the_guest": 0}, "lowest_empty_orbital": {"eV": 6.99, "percent_on_the_guest": 60}}, "0": {"nearest_atoms_Å": {"O": [2.14, 2.14, 2.15, 2.15, 2.21, 2.21, 2.21, 2.21]}, "guest_off_its_site_Å": 0.0, "largest_move_of_a_host_atom_Å": 0.06, "the_cell's_moment_μB": 1, "moment_on_the_guest_μB": 0.79, "highest_filled_orbital": {"eV": 4.33, "percent_on_the_guest": 66}, "lowest_empty_orbital": {"eV": 8.01, "percent_on_the_guest": 2}}, "-1": {"nearest_atoms_Å": {"O": [2.13, 2.19, 2.19, 2.22, 2.22, 2.25, 2.28, 2.79]}, "guest_off_its_site_Å": 0.19, "largest_move_of_a_host_atom_Å": 0.33, "the_cell's_moment_μB": 2, "moment_on_the_guest_μB": 1.56, "highest_filled_orbital": {"eV": 5.32, "percent_on_the_guest": 68}, "lowest_empty_orbital": {"eV": 8.0, "percent_on_the_guest": 0}}}}}, "structure": {"host": {"relaxed_in": "r²SCAN", "relaxed_by": "our DFT code", "origin_choice": 2, "cell": {"a": 6.623, "c": 5.988}, "sites": [["Zr", "4a", 0, 0.75, 0.125], ["Si", "4b", 0, 0.25, 0.375], ["O", "16h", 0, 0.066, 0.1958]], "starting_structure": "a measured one from the Crystallography Open Database"}, "defect_in_r²SCAN": {"supercell_vectors_Å": [[6.623, -6.623, 5.988], [6.623, 6.623, 5.988], [-6.623, -6.623, 5.988]], "the_16_nearest_atoms_from_the_guest_by_charge_Å": {"+1": [["O", 0.0, 2.01, 0.44], ["O", 2.01, 0.0, -0.44], ["O", -2.01, 0.0, -0.44], ["O", 0.0, -2.01, 0.44], ["O", 0.0, 1.18, -1.85], ["O", 0.0, -1.19, -1.85], ["O", 1.18, 0.0, 1.85], ["O", -1.19, 0.0, 1.85], ["Si", 0.0, 0.0, -2.98], ["Si", 0.0, 0.0, 2.98], ["Si", 3.27, 0.0, -1.49], ["Si", -3.27, 0.0, -1.49], ["Si", 0.0, 3.27, 1.5], ["Si", 0.0, -3.27, 1.5], ["Zr", 0.0, 3.32, -1.51], ["Zr", 3.33, 0.0, 1.51]], "0": [["O", 0.0, -2.08, 0.43], ["O", 2.09, 0.0, -0.43], ["O", -2.09, 0.0, -0.43], ["O", 0.0, 2.09, 0.43], ["O", 0.0, -1.19, -1.87], ["O", 1.2, 0.0, 1.87], ["O", 0.0, 1.2, -1.87], ["O", -1.2, 0.0, 1.87], ["Si", 0.0, 0.0, -2.97], ["Si", 0.0, 0.0, 2.98], ["Zr", 0.0, -3.3, -1.48], ["Zr", 3.31, 0.0, 1.48], ["Si", 0.0, -3.3, 1.5], ["Zr", -3.31, 0.0, 1.48], ["Si", -3.3, 0.0, -1.49], ["Si", 3.3, 0.0, -1.5]], "-1": [["O", -2.09, 0.0, -0.26], ["O", 0.1, -2.09, 0.54], ["O", 0.1, 2.09, 0.54], ["O", 0.13, 1.23, -1.82], ["O", 0.13, -1.23, -1.82], ["O", 2.19, 0.0, -0.22], ["O", -1.05, 0.0, 2.01], ["O", 1.49, 0.0, 2.3], ["Si", 0.1, 0.0, -2.88], ["Si", 0.13, 0.0, 3.13], ["Si", -3.27, 0.0, -1.36], ["Zr", 0.1, -3.3, -1.35], ["Zr", 0.1, 3.31, -1.35], ["Zr", -3.19, 0.0, 1.63], ["Si", 3.37, 0.0, -1.33], ["Si", 0.1, -3.28, 1.63]]}}}, "notes": {"on all the methods": ["Charges from +1 to −1 were calculated, in a supercell of 96 atoms whose images lie 11.1 Å apart. There, at one mean-value k-point, away from Γ, VASP relaxed 30 defect structures with PBEsol, and then, with r²SCAN, the best at each charge that the defect held. A relaxation stops, often at its first step in the second functional, once it is predicted to gain under 4 meV more in the first or 8 meV in the second (16 after its first step), and that gain is counted. One that runs out of steps may have up to 50 meV left. The size correction (after Kumagai and Oba) uses a static permittivity of 11.9 to 12.6 by axis. Of the structures in PBEsol, 20 began from random distortions, at charges of +1, 0 and −1. Where PBEsol left other forms near the best there, the lowest few were relaxed in r²SCAN too. That stage found no clearly lower state that is counted. After all that, one more structure was supplied, since other runs of ours suggested a lower state or a further stable charge. At −1 there was one that we had relaxed from HSE06's structure in a first pass. That one was relaxed in r²SCAN in the first supercell and, if it was sound there, in the larger one, which decides. That lowered r²SCAN's own state by 0.27 eV at −1. No such find was supplied at other charges, whose changes in the larger supercell stay as they were.", "Only the nearest neighbours are listed, so longer bonds may be left out.", "Every value leaves out spin–orbit coupling, which in r²SCAN hardly changes the host's gap. It is strong in the 5d shell of Ta, so any level or spin that involves that shell is less sure.", "The host was relaxed with its symmetry kept. On a coarser k-mesh that both codes took, VASP's gap with the supercell's PAW files differs from our DFT code's in HSE06 by +0.007 eV (+0.1%), and in DD-RSH-CAM by +0.024 eV (+0.3%).", "DD-RSH-CAM's share of exact exchange comes from the electronic permittivity in r²SCAN, and wasn't made self-consistent. Fitted to the screening in the random-phase approximation on r²SCAN's bands, its inverse range is 1.47 Å⁻¹.", "The search can still miss a lower structure. In 91 settled defects of a random sample, twelve further random starting structures at each charge that they held lowered the least energy at some Fermi level by over 0.1 eV in 11, in r²SCAN's first supercell. The median of those falls was 0.4 eV (17% of the gap), and the largest 1.9 eV. Counting unstable charges too, 27 of 424 states fell by over 0.1 eV. This record's values include no such further random structures.", "To scale any error here, 0.1 eV is 1.6% of this crystal's gap in HSE06. The tests and other runs of ours that the methods' notes cite mostly used earlier builds of the programs."], "on r²SCAN": ["Aligned by the mean electrostatic potential, HSE06's valence-band top lies 0.82 eV below r²SCAN's, and its conduction-band bottom 0.40 eV above r²SCAN's, whose gap is 5.23 eV with the supercell's settings. Unless it is said below, a deep level stays put while those edges move, so its depth changes by that edge's shift.", "With r²SCAN, VASP also relaxed the states that are stable or nearly so in a larger supercell, of 252 atoms whose images lie 14.5 Å apart, and corrected them likewise. That changed their energies by −0.01 eV at +1, 0.00 eV at 0 and +0.02 eV at −1. The results include those changes, while the structures and the relaxation that follows a capture are the first cell's. Any other charge takes the change of the nearest one that was repeated. Counting from the valence-band top, the first cell alone gave (+1/0) at 4.81 eV; (0/−1) at 6.22 eV.", "At a charge of +1, it has 8 O at 2.05 to 2.20 Å, where Zr had 8 O at 2.14 to 2.27 Å. At a charge of 0, with one unpaired electron and 91% of the atoms' spin on one Ta, it has 8 O at 2.13 to 2.22 Å, where Zr had 8 O at 2.14 to 2.27 Å. At a charge of −1, with two unpaired electrons and 83% of the atoms' spin on one Ta, it has 7 O at 2.11 to 2.27 Å, where Zr had 8 O at 2.14 to 2.27 Å (of which 1 O is now 2.74 Å away).", "At a charge of 0 the defect can capture a hole from the valence-band top, which frees 4.82 eV. The atoms then move, by 1.1 amu^½ Å in mass-weighted distance, and give 0.89 eV to phonons, so the emission peaks at 3.93 eV. Of that relaxation, 0.36 eV is the correction for the cell's size, mostly for the ions' polarisation beyond it. The motion and its forces are only those within the cell. By the forces that set off that motion, the phonons' mean energy is 96 meV, and so the Huang–Rhys factor is 9.2. That makes the band 0.69 eV wide at half its height in the cold, and 0.70 eV at 300 K. The two states' parabolas cross 4.4 eV up, which is the classical barrier to capture without light. Any error in HSE06's gap passes into these energies. Stiff modes rule the phonons' mean energy, so the Huang–Rhys factor is a lower bound. This isn't the light of a transition within Ta's own d or f shells, which wasn't calculated. The hole is taken from its band's edge, though by this method it first traps itself in this crystal, by 0.32 eV, which would lower the zero-phonon line by as much. In our tests of an earlier version of this method in GaN, emission peaks were 0.15 to 0.9 eV too low, or 4 to 26% of its gap.", "Where Ta has a partly filled d or f shell, its levels are less sure, since r²SCAN misplaces such a shell.", "O₂ is taken as no richer than at 1000 K and 1 bar, and all else is at 0 K. With the Fermi level less than 3.75 eV above the valence-band top its energy is below zero, so it would form until it had pushed the Fermi level back.", "The level (0/−1) lies inside r²SCAN's own conduction band, and would leave the gap if it moved with that edge to HSE06's. By this method, the last electron at a charge of −1 is bound hardly more deeply, if at all, than one that traps itself in the perfect crystal, which gains 0.57 eV with its self-interaction avoided. So it may belong or pass to the host, and that charge may not be stable. HSE06 often makes so wide a gap too narrow, by a few tenths of an eV or, in the widest, by over 2 eV, so levels may lie further from one edge or both than is given, and one just inside the true gap may be missed. The edges' error also passes into the formation energies of charged states, and of those with a shallow or localised carrier.", "The chemical potentials rest on energies at 0 K in r²SCAN, by our DFT code, of the elements, the host and any competing phases, each relaxed within its symmetry and searched for lower magnetic states in small cells. Those phases were picked from lists of known and predicted crystals by earlier calculations and learned potentials' estimates, so one may have been missed. Unmeasured cells that seem to be only the host with a little of the guest weren't counted."], "on HSE06": ["Our DFT code then relaxed the perfect cell and five of the defect's structures in HSE06, on the same lattice. The perfect cell's atoms moved by up to 0.01 Å, which gained 0.01 eV, and the defect's structures were given the same moves beforehand. The valence-band top and the gap of 6.46 eV are HSE06's by our DFT code for the crystal's own cell, whose atoms were relaxed likewise, but on a k-mesh and with its symmetry kept. That widened the gap by 0.01 eV.", "At each structure's end our DFT code searched for a lower electronic state, with the net spin free. The atoms were held in that search, so it can miss a state that is lower only once they have moved. For the states that count it found none more than 0.03 eV lower.", "At a charge of −1 the defect was also relaxed from the structure and spin that it has in DD-RSH-CAM, which gave the state that counts, whose gain on relaxing is from there. Last, this hybrid relaxed the defect straight from each supplied structure. At −1 that gave no clearly lower state that is counted.", "With r²SCAN, VASP also relaxed the states that are stable or nearly so in a larger supercell, of 252 atoms whose images lie 14.5 Å apart, and corrected them likewise. That changed their energies by −0.01 eV at +1, 0.00 eV at 0 and +0.02 eV at −1. HSE06 wasn't run in that cell, and its energies at those charges are given the same changes. Any other charge takes the change of the nearest one that was repeated.", "As the Fermi level rises through the gap, the defect's charge goes from +1 to 0, then −1. (+1/0) lies 4.73 eV above the valence-band top and 1.73 eV below the conduction-band bottom. (0/−1) lies 6.28 eV above the valence-band top and 0.18 eV below the conduction-band bottom.", "Counting from the valence-band top, the study from r²SCAN's energies, in HSE06's gap of 6.45 eV on r²SCAN's structure, has (+1/0) at 4.82 eV; (0/−1) at 6.24 eV.", "At a charge of +1, it has 8 O at 2.05 to 2.19 Å, where Zr had 8 O at 2.14 to 2.27 Å. At a charge of 0, with one unpaired electron and 77% of the atoms' spin on one Ta, it has 8 O at 2.13 to 2.21 Å, where Zr had 8 O at 2.14 to 2.27 Å. At a charge of −1, with two unpaired electrons and 75% of the atoms' spin on one Ta, it has 7 O at 2.12 to 2.28 Å, where Zr had 8 O at 2.14 to 2.27 Å (of which 1 O is now 2.78 Å away).", "The defect's own relaxation in HSE06 gained 0.00 eV at +1, 0.00 eV at 0 and 0.01 eV at −1.", "At a charge of 0 the defect can capture a hole from the valence-band top, which frees 4.73 eV. The atoms then move, by 1.2 amu^½ Å in mass-weighted distance, and give 0.91 eV to phonons, so the emission peaks at 3.81 eV. Of that relaxation, 0.38 eV is the correction for the cell's size, mostly for the ions' polarisation beyond it. The motion and its forces are only those within the cell. By the forces that set off that motion, the phonons' mean energy is 96 meV, and so the Huang–Rhys factor is 9.5. That makes the band 0.70 eV wide at half its height in the cold, and 0.72 eV at 300 K. The two states' parabolas cross 4.0 eV up, which is the classical barrier to capture without light. Any error in HSE06's gap passes into these energies. Stiff modes rule the phonons' mean energy, so the Huang–Rhys factor is a lower bound. This isn't the light of a transition within Ta's own d or f shells, which wasn't calculated. This hybrid's light, as it's calculated here, wasn't checked against measurement.", "Where Ta has a partly filled d or f shell, its levels are less sure, since its starting structures and spins come mostly from semilocal functionals, and a hybrid too can misplace such a shell.", "In the study in r²SCAN, the last electron at a charge of −1 is bound hardly more deeply, if at all, than one that traps itself in the perfect crystal, which gains 0.57 eV with its self-interaction avoided. So it may belong or pass to the host, and that charge may not be stable. HSE06 often makes so wide a gap too narrow, by a few tenths of an eV or, in the widest, by over 2 eV, so levels may lie further from one edge or both than is given, and one just inside the true gap may be missed."], "on DD-RSH-CAM": ["Our DFT code then relaxed the perfect cell and five of the defect's structures in DD-RSH-CAM, on the same lattice. The perfect cell's atoms moved by up to 0.01 Å, which gained 0.12 eV, and the defect's structures were given the same moves beforehand. The valence-band top and the gap of 8.00 eV are DD-RSH-CAM's by our DFT code for the crystal's own cell, whose atoms were relaxed likewise, but on a k-mesh and with its symmetry kept. That narrowed the gap by 0.01 eV. DD-RSH-CAM's share of exact exchange falls from 100% at short range to 26% at long range, which is the inverse of the crystal's electronic permittivity, and is half way between at 0.3 Å. Where a band edge is made of d levels whose shell isn't full, DD-RSH-CAM's gap can be far too wide: by 1 to 3 eV in the monoxides from MnO to NiO (Liu et al., 2020, J. Phys.: Condens. Matter 32, 015502). In our tests it is 0.7 eV too wide in TiO₂, whose shell is empty, and in LiCoO₂, whose cobalt has no moment, it is 6.5 eV where HSE06 gives 4.2.", "At each structure's end our DFT code searched for a lower electronic state, with the net spin free. The atoms were held in that search, so it can miss a state that is lower only once they have moved. At a charge of −1 the state that counts is that search's, with two unpaired electrons, and lies 0.76 eV below the state with no net spin from which the search began, which is part of its gain on relaxing.", "At a charge of −1 the defect was also relaxed from the structure and spin that it has in HSE06, which gave no clearly lower state that it holds tightly. Last, this hybrid relaxed the defect straight from each supplied structure. At −1 that gave no clearly lower state that is counted.", "With r²SCAN, VASP also relaxed the states that are stable or nearly so in a larger supercell, of 252 atoms whose images lie 14.5 Å apart, and corrected them likewise. That changed their energies by −0.01 eV at +1, 0.00 eV at 0 and +0.02 eV at −1. DD-RSH-CAM wasn't run in that cell, and its energies at those charges are given the same changes. Any other charge takes the change of the nearest one that was repeated.", "As the Fermi level rises through the gap, the defect's charge goes from +1 to 0, then −1. (+1/0) lies 5.51 eV above the valence-band top and 2.49 eV below the conduction-band bottom. (0/−1) lies 7.14 eV above the valence-band top and 0.86 eV below the conduction-band bottom.", "Counting from the valence-band top, the study from r²SCAN's energies, in HSE06's gap of 6.4 eV, has (+1/0) at 4.82 eV; (0/−1) at 6.24 eV. That puts (+1/0) 1.63 eV and (0/−1) 0.21 eV below HSE06's conduction-band bottom.", "At a charge of +1, it has 8 O at 2.05 to 2.18 Å, where Zr had 8 O at 2.15 to 2.26 Å. At a charge of 0, with one unpaired electron and 80% of the atoms' spin on one Ta, it has 8 O at 2.14 to 2.21 Å, where Zr had 8 O at 2.15 to 2.26 Å. At a charge of −1, with two unpaired electrons and 78% of the atoms' spin on one Ta, it has 7 O at 2.13 to 2.28 Å, where Zr had 8 O at 2.15 to 2.26 Å (of which 1 O is now 2.79 Å away).", "The defect's own relaxation in DD-RSH-CAM gained 0.01 eV at +1, 0.00 eV at 0 and 1.01 eV at −1.", "At a charge of 0 the defect can capture a hole from the valence-band top, which frees 5.51 eV. The atoms then move, by 1.3 amu^½ Å in mass-weighted distance, and give 1.00 eV to phonons, so the emission peaks at 4.51 eV. Of that relaxation, 0.38 eV is the correction for the cell's size, mostly for the ions' polarisation beyond it. The motion and its forces are only those within the cell. By the forces that set off that motion, the phonons' mean energy is 96 meV, and so the Huang–Rhys factor is 10. That makes the band 0.73 eV wide at half its height in the cold, and 0.75 eV at 300 K. The two states' parabolas cross 5.1 eV up, which is the classical barrier to capture without light. Any error in DD-RSH-CAM's gap passes into these energies. Stiff modes rule the phonons' mean energy, so the Huang–Rhys factor is a lower bound. This isn't the light of a transition within Ta's own d or f shells, which wasn't calculated. This hybrid's light, as it's calculated here, wasn't checked against measurement.", "Where Ta has a partly filled d or f shell, its levels are less sure, since its starting structures and spins come mostly from semilocal functionals, and a hybrid too can misplace such a shell.", "In the study in r²SCAN, the last electron at a charge of −1 is bound hardly more deeply, if at all, than one that traps itself in the perfect crystal, which gains 0.57 eV with its self-interaction avoided. So it may belong or pass to the host, and that charge may not be stable."]}, "run_times": ["HSE06 single point, with a search for lower states, in our DFT code, 2 runs (96 atoms): 219 to 385 s each on 8 vCPUs (AMD EPYC, Intel Xeon).", "HSE06 relaxation, with a search for lower states, in our DFT code, 6 runs (96 atoms): 219 to 8,107 s each on 8 vCPUs (AMD EPYC, Intel Xeon).", "HSE06 band edges of the host in our DFT code (12 atoms): 14 s on 16 vCPUs (AMD EPYC).", "HSE06 relaxation of the host's own cell in our DFT code (12 atoms): 37 s on 8 vCPUs (Intel Xeon).", "HSE06 band edges of the host in our DFT code (12 atoms): 145 s on 8 vCPUs (Intel Xeon).", "DD-RSH-CAM single point, with a search for lower states, in our DFT code, 2 runs (96 atoms): 544 to 680 s each on 8 vCPUs (AMD EPYC, Intel Xeon).", "DD-RSH-CAM relaxation, with a search for lower states, in our DFT code, 6 runs (96 atoms): 500 to 20,673 s each on 8 vCPUs (AMD EPYC, Intel Xeon).", "DD-RSH-CAM band edges of the host in our DFT code (12 atoms): 18 s on 16 vCPUs (AMD EPYC).", "DD-RSH-CAM relaxation of the host's own cell in our DFT code (12 atoms): 68 s on 8 vCPUs (AMD EPYC).", "DD-RSH-CAM band edges of the host in our DFT code (12 atoms): 216 s on 8 vCPUs (Intel Xeon).", "HSE06 single point of a reference in our DFT code, 2 runs (1 to 2 atoms): 27 to 41 s each on 8 vCPUs (AMD EPYC).", "r²SCAN single point, with a search for lower states, in our DFT code, 4 runs (96 atoms): 43 to 232 s each on 8 vCPUs (AMD EPYC, Intel Xeon).", "r²SCAN single point of a reference in our DFT code, 2 runs (1 to 2 atoms): 4 to 8 s each on 8 vCPUs (AMD EPYC).", "G₀W₀ of the host in our DFT code (12 atoms): 8 s on 16 vCPUs (AMD EPYC).", "G₀W₀ of a doped supercell in our DFT code (96 atoms): 65 s on 16 vCPUs (AMD EPYC)."]}